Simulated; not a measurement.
{"formula": "AgMg2InSe4", "space_group": "I-42m", "property": "point defect", "of": {"defect": "Li on Mg's site"}, "method": {"name": "HSE06 supercell at one k-point, with the atoms held where r²SCAN+rVV10 left them after a search in PBEsol, and corrected for its size", "program": "VASP 6.6.1, with our DFT code for the band gap and the permittivities, and pydefect 0.10.1 for the correction", "known_error": "Only two deep acceptors' levels were checked, which were 0.06 and 0.13 eV deeper than measured; it binds localised holes less deeply than our study in r²SCAN, by up to 2 eV in the widest gaps."}, "notes": ["Charges from +1 to −1 were calculated, in a supercell of 48 atoms whose images lie 11.2 Å apart. There, at one mean-value k-point, away from Γ, VASP relaxed nine defect structures with PBEsol, and then, with r²SCAN+rVV10, the best at each charge that the defect held. A relaxation stops, often at its first step in the second functional, once it is predicted to gain under 4 meV more in the first or 8 meV in the second, and that gain is counted. One that runs out of steps may have up to 50 meV left. The size correction (after Kumagai and Oba) uses a static permittivity of 8.0 to 8.3 by axis.", "Only the nearest neighbours are listed, so longer bonds may be left out.", "The remaining notes are on the crystal's structure and ground state.", "r²SCAN+rVV10 puts Cu's and Ag's filled d levels too high, so such a compound's gap is typically 0.6 to 1.1 eV too narrow, and can close."], "caution": "Some of these results are doubtful; see the notes after them.", "structure": {"cell": {"a": 6.051, "c": 11.708}, "sites": [["Ag", "2a", 0, 0, 0], ["Mg", "4d", 0, 0.5, 0.25], ["In", "2b", 0, 0, 0.5], ["Se", "8i", 0.2457, 0.2457, 0.371]], "relaxed_in": "r²SCAN+rVV10", "starting_structure": "a calculated one from the Alexandria database"}, "values": {"host_band_gap_eV": 2.21, "stable_charges": [0, -1], "further_charges_may_be_stable": true, "transition_levels": [{"charges": "0/-1", "above_valence_band_eV": null, "below_conduction_band_eV": null}]}, "ground_state": {"method": "r²SCAN+rVV10", "program": "our DFT code", "energy_above_hull_meV_per_atom": 17, "magnetic_order": "none"}, "notes_on_the_results": {"notes": ["VASP then ran HSE06 on four of the defect's structures and on the perfect cell, with the atoms held. Those are the states that were stable in r²SCAN or might become so, and the hybrid hasn't tested any other charge. The valence-band top is the perfect cell's highest level, moved by r²SCAN's step from its k-point to the true top, and the gap of 2.2 eV is HSE06's by our DFT code.", "A carrier is widely spread in the hybrid. In so small a cell its exchange with itself and the size correction then make its level too deep, so that isn't settled. In our tests such acceptors came out 0.15 to 0.35 eV deeper than measured.", "As the Fermi level rises through the gap, the defect's charge goes from 0 to −1. (0/−1) isn't settled, and came out 0.35 eV above the valence-band top and 1.87 eV below the conduction-band bottom. No positive state was found to be stable in the gap (but no starting structure put a second hole into the first one's distortion).", "Counting from the valence-band top, the study from r²SCAN+rVV10's energies, in the same gap, has (0/−1) at 0.49 eV. That study's energy at a charge of 0 isn't plain r²SCAN's, whose self-interaction tends to spread a carrier. The trapped hole's energy is taken from its orbital, as calculated in the same structure without that carrier.", "At a charge of −1, it has 4 Se at 2.49 to 2.52 Å, where Mg had 4 Se at 2.57 Å. At a charge of 0, with one unpaired electron, it has 4 Se at 2.50 to 2.52 Å, where Mg had 4 Se at 2.57 Å.", "At a charge of 0 a carrier has a wide orbital, which in so small a cell gains up to 0.10 eV too much by exchange with itself, so it may be bound that much less. With self-interaction taken out, the study in r²SCAN traps a hole 0.49 eV from the valence-band top, at a charge of 0. Methods can differ by half an eV or more on such a carrier, even on one structure."]}, "run_times": {"this_property": ["Our DFT code, r²SCAN single point, 2 runs (8 atoms): 8 s (75 k-points) and 13 s (200 k-points) on 4 vCPUs (AMD EPYC).", "Our DFT code, r²SCAN single point with band energies, 3 runs (8 atoms): from 8 s (75 k-points, bands at 3 k-points) to 15 s (75 k-points, bands at 49 k-points) on 4 vCPUs (AMD EPYC), summing to 34 s.", "Our DFT code, HSE06 single point (8 atoms, 75 k-points): 34 s on 16 vCPUs (AMD EPYC).", "Our DFT code, r²SCAN DFPT Γ-point phonons, permittivity and Born charges with their ground state (8 atoms, 75 k-points, further k-points of its own for the field's response): 42 s on 16 vCPUs (AMD EPYC).", "pydefect, finite-size charge corrections, 13 runs: 2 to 3 s each on 4 vCPUs (AMD EPYC), summing to 31 s.", "Its runs, timed or not, include those on the perfect crystal, and the semilocal search for the defect's structures."]}}